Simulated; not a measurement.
{"formula": "LaCdPO", "space_group": "R-3m", "property": "relaxed structure and formation energy", "method": {"name": "r²SCAN", "program": "dft", "known_error": "On compounds other than oxides and halides in our tests, it missed measured formation enthalpies by 0.06 eV per atom and volumes by 1.6% on average. Its competing phases and elements may have used any of our builds. Put on one zero, their energies agreed within 0.13 meV per atom in nine of ten, but about one magnetic run in fifty ended in another state."}, "notes": ["A learned potential took the relaxation's first steps, and DFT finished it. No distortion of lower symmetry was looked for, except any that an order of spins or orbitals brings, so the crystal may be unstable against one.", "The hull is built from a list of measured and predicted phases of these elements, in the same method. Most of those were relaxed by a learned potential and then loosely by DFT, which in a few left the potential's cell as it was.", "Our list of phases has no other structure of this formula, so none was compared.", "The gap in r²SCAN is typically 20 to 30% too narrow, by our tests."], "structure": {"cell": {"a": 4.193, "c": 32.19}, "sites": [["La", "6c", 0, 0, 0.1207], ["Cd", "6c", 0, 0, 0.3025], ["P", "6c", 0, 0, 0.3906], ["O", "6c", 0, 0, 0.1935]], "relaxed_in": "r²SCAN", "before_relaxation": {"source": "a calculated one, made by putting other elements into a structure from the Materials Project or the Crystallography Open Database and relaxing it with the learned potential PET-OMat", "space_group": "R-3m", "cell": {"a": 4.213, "c": 32.199}, "sites": [["La", "6c", 0, 0, 0.1208], ["Cd", "6c", 0, 0, 0.3022], ["P", "6c", 0, 0, 0.3915], ["O", "6c", 0, 0, 0.1936]]}}, "values": {"formation_energy_eV_per_atom": -1.994, "energy_above_hull_meV_per_atom": 0, "cohesive_energy_eV_per_atom": 4.8, "band_gap_eV": 1.61, "gap_is_direct": false, "least_direct_gap_eV": 1.69, "density_g_per_cm3": 6.06, "volume_Å3_per_atom": 20.42, "magnetic_order": "none", "dimensions_of_bonding": 3, "is_polar": false, "nearest_neighbours_Å": {"La–O": 2.34, "Cd–P": 2.57}, "neighbours": {"La": "4 O (1 at 2.34 and 3 at 2.50 Å) and 3 P at 3.16 Å", "Cd": "4 P (3 at 2.57 and 1 at 2.84 Å) and 3 Cd at 3.13 Å [CdP₄ tetrahedron, uneven bonds]", "P": "4 Cd (3 at 2.57 and 1 at 2.84 Å) and 3 La at 3.16 Å", "O": "4 La (1 at 2.34 and 3 at 2.50 Å)"}, "shortest_distances_of_other_pairs_Å": {"La–Cd": 3.77, "La–La": 3.83}, "lowest_mixture_of_other_formulas": [{"formula": "La4P3O4", "space_group": "Amm2", "share_of_atoms": 0.532, "formation_energy_eV_per_atom": -2.768, "structure_is_by_analogy": true}, {"formula": "LaCd3P3", "space_group": "P6_3/mmc", "share_of_atoms": 0.226, "formation_energy_eV_per_atom": -0.677, "structure_is_by_analogy": true}, {"formula": "Cd", "share_of_atoms": 0.153}, {"formula": "La3O3(PO4)", "space_group": "C2/m", "share_of_atoms": 0.089, "formation_energy_eV_per_atom": -3.499, "structure_is_from": "the Materials Project"}], "energy_above_that_mixture_meV_per_atom": -58}, "notes_on_the_results": {"notes": ["Through its 3 P and 4 O, La shares edges with 9 La and 3 Cd, and corners with 6 Cd. Through its 4 P, Cd shares edges with 3 La and 3 Cd, and corners with 6 La and 6 Cd (Cd–P–Cd 110°).", "The formation energy is relative to double hcp La, hcp Cd, black P (measured enthalpies usually start from red P or else from white P, which lies higher) and O₂ molecules.", "The relaxed crystal is itself among the listed phases, one from Alexandria.", "No moments survive from a start with parallel spins.", "The band gap is indirect, from the zone-boundary point k = (0, 0, 1.5) to Γ. At their nearest, the two edges' k-points lie 0.29 Å⁻¹ apart. The least direct gap lies at Γ. Here k is in the reciprocal axes of the conventional cell."]}, "run_times": {"relaxation_and_ground_state": ["r²SCAN single point, 2 runs (8 atoms): 14 s (64 k-points, spin-polarised) and 17 s (338 k-points) on 4 vCPUs (Intel Xeon).", "r²SCAN relaxation (8 atoms, 64 k-points, 6 steps): 7 s on 4 vCPUs (AMD EPYC 9R45).", "r²SCAN single point with band energies, 2 runs (8 atoms, 64 k-points): 5 s (bands at 8 k-points) and 6 s (bands at 48 k-points) on 4 vCPUs (AMD EPYC).", "Together these used 3.3 vCPU-minutes."]}}